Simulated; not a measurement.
{"fragment": "Cu(dmap)2", "formula": "CuC10H24N2O2", "covered_by": "C2H5*, 5 in the cell, or 2.7 a nm²", "abbreviations": {"dmap": "1-dimethylamino-2-propoxide, C5H12NO"}, "face": "θ-CuAl₂(001)", "about": "Part of a network of reactions for the thermal atomic layer deposition of CuAl2 on itself. The slab was cut from the crystal at rev-vdW-DF2's lattice (a = 6.044, c = 4.870 Å), and is 7.1 Å thick, with its lowest 55% of atoms held and Al outermost. In rev-vdW-DF2 it had the lowest surface energy of 29 endings of 9 low-index faces that aren't polar, each in its smallest cell, at chemical potentials midway between those of the film's equilibria with its two neighbouring solids. In rev-vdW-DF2's tests of this slab with Cl, CO and an adatom, a finer k-mesh than the energies' moved an energy of adsorption by up to 0.07 eV (5.8%), a wider cell (where the site was the same) by 0.02 eV (1.8%), and more held layers by 0.10 eV (8.0%), where the percentages are of those energies' mean size. The film is taken to be this form of the crystal, though it may grow in another, or be amorphous.", "method": "Plane-wave PAW DFT in our DFT code. rev-vdW-DF2 made the structures and vibrations, from starts that learned potentials proposed, and r²SCAN+rVV10, optB88-vdW and RPBE are single points on those structures. optB88-vdW is close kin to rev-vdW-DF2, so their agreement shows little. RPBE has no dispersion, so it binds large fragments too weakly, to the slab and to each other. A star marks what is adsorbed. Energies are electronic, with no zero-point energy unless they say so. PET-MAD ran with D3 dispersion. The slab is Al80Cu30, with its lowest 60 atoms held, in a cell of 1.83 nm² by 25 Å, with a dipole correction. Its k-mesh is 2×2 shifted for structures and 3×3 for energies, which are extrapolated from a Gaussian smearing of 0.2 eV. Each energy had a search for lower electronic states. rev-vdW-DF2's also tested for a magnet, and the other methods have spin only where it found one. In a bond or a structure the slab's atoms are marked (s) and the layer's (l), and z is from the slab's highest atom under the layer alone. Atoms count as bonded within 1.22 times the sum of their covalent radii plus 0.1 Å, and hollows of different stacking aren't told apart. Wavenumbers are with the slab held still, so by the reduced mass the stretch of a bond to one of its atoms is too low, by up to about half where that atom is much the lighter. The layer is held still too, so the stretch of a heavy atom's bond to one of its light atoms can be several times too low. The layer's copies are spectators, and whatever the equation names is added to them. Every structure has that same count, which stay whole on the slab but are arranged anew, and its energy is taken against the layer alone, as its own search arranged it, which needn't be the lowest way. What is added can squeeze the spectators into the rest of a small cell, which can cost more than on a wide face at this coverage. Only a metal atom that is added, bare or in a complex, may bond to spectators, and not if one of its ligands is their like. Any other bond to one counts as another species, and so as another step. Whether such a layer would form, or last at a process's temperature, isn't tested here.", "the_layer_alone_in_rev-vdW-DF2": {"copies_by_their_bonds": {"C to 1 Al": 5}}, "known_errors": ["Against 9 binding energies of H, O and small molecules on Ru, Rh and Ir, derived from measurements, the mean absolute error was 0.33 eV (29% of the mean size) in rev-vdW-DF2, 0.49 (43%) in r²SCAN+rVV10, 0.33 (29%) in optB88-vdW and 0.29 (25%) in RPBE. In rev-vdW-DF2, all of them were too strong. RPBE's error is mostly that of NH₃ and two alkanes, which it binds too weakly or not at all. In rev-vdW-DF2, 7 differences between them of over 0.2 eV (0.61 on average) were 25% off, and 100% had the right sign. So rev-vdW-DF2 missed our pass mark (0.2 eV and 25%, with differences under 50% off and 85% right in sign). Trends between faces are barely tested. No measured case had a halogen, a precursor or a large ligand, or was on Mo or a compound.", "In all 26 whole reactions that were checked against tabulated enthalpies (of metal halides, carbonyls and RuO₄), all four methods put the way from the gaseous precursor to the film too far uphill, by a mean 1.6 to 1.9 eV a molecule (47% to 57% of the mean size). Their spread doesn't show this error, and how it's shared among the steps is unknown.", "That check is of clean faces. Among spectators only two values were checked, water's binding among O on Ru and CO's barrier to burning among O on Rh (with 0.44 of a layer, against the measured 0.5), and the mean absolute error was 0.18 eV (20% of the mean size) in rev-vdW-DF2, 0.33 (37%) in r²SCAN+rVV10, 0.18 (21%) in optB88-vdW and 0.27 (30%) in RPBE. These are too few for a pass.", "A lower arrangement may exist. A fragment that is no step's reactant has seldom had such a start.", "Of 161 random states and tops on covered faces, a search twice as long from another seed found one lower by over 0.1 eV for 29 (18%), by 1.12 eV at most, and only a higher one for 25. It found one for 1 of the 2 that had none.", "In 14 random cases with no spin in the narrower cells, VASP's r²SCAN+rVV10 gave the saddles' heights over their two ends within 0.008 eV of this program's on average (1.0% of their mean size), and 0.04 eV at worst."], "search": "The learned potential PET-MAD relaxed 112 starts, and then 96 changes to the lowest. The starts brought the free molecule down onto the layer or into a hole in it, or took its poses from the clean face, so a lower form may lie behind a barrier. One more had DFT's state on the clean face, held while the spectators settled. Some were set aside, as it broke up (4 starts). Another learned potential relaxed the lowest again. DFT relaxed 5 of the proposed structures.", "reaction": "Cu(dmap)2(g) → Cu(dmap)2*", "its_energy_eV": {"covered": {"rev-vdW-DF2": -4.75, "r²SCAN+rVV10": -5.12, "optB88-vdW": -5.11, "RPBE": -1.6, "range": "3.52 eV, 85% of their mean size (0.37 eV without RPBE)", "signs": "agree"}, "clean": {"rev-vdW-DF2": -4.84, "r²SCAN+rVV10": -5.05, "optB88-vdW": -5.02, "RPBE": -2.65}}, "rise_from_the_clean_face_eV": {"rev-vdW-DF2": 0.09, "r²SCAN+rVV10": -0.07, "optB88-vdW": -0.1, "RPBE": 1.05, "range": "1.15 eV, 351% of their mean size (0.19 eV without RPBE)", "signs": "differ"}, "entrance": "PET-MAD pressed the molecule through the layer onto the slab and lifted it off in several ways, and DFT relaxed only the highest point of the lowest one or two, with the height of its centre held and springs that keep its bonds from stretching far, which can raise it. A point whose layer then moved by over 0.8 Å is passed over, so the easiest way in may be lower. It lay 5.6 Å from the slab, and at -0.20 eV against the free molecule in rev-vdW-DF2. So no clear barrier over the gas was seen, but the potential may hide one further in. The layer moved by up to 0.7 Å in that relaxation, so a point further in may lie higher.", "in_rev-vdW-DF2": {"bonded": "Cu to 3 Al; O to 1 Al; N to 1 Al; O to 2 Al", "bonded_on_the_clean_face": "Cu to 4 Al and 1 Cu; O to 1 Al; N to 1 Al; O to 2 Al", "bonds_to_the_slab_Å": {"Cu1–Al(s)": [2.4, 2.46, 2.56], "O8–Al(s)": [1.81], "N12–Al(s)": [2.31], "O27–Al(s)": [1.91, 1.93]}, "own_bonds_Å": {"C2–C6": 1.52, "Cu1–O8": 2.2, "C6–O8": 1.42, "C6–C9": 1.54, "C9–N12": 1.49, "N12–C13": 1.48, "N12–C17": 1.48, "C21–C25": 1.52, "C25–O27": 1.45, "C25–C28": 1.52, "Cu1–N31": 2.07, "C28–N31": 1.49, "N31–C32": 1.48, "N31–C36": 1.48}, "bader_charge_e": -2.33, "bader_charges_e": {"Cu1": -0.52, "C2": 0.02, "C6": 0.53, "O8": -1.32, "C9": 0.28, "N12": -1.07, "C13": 0.28, "C17": 0.27, "C21": 0.01, "C25": 0.46, "O27": -1.46, "C28": 0.3, "N31": -0.94, "C32": 0.28, "C36": 0.3}, "work_function_eV": {"the_layer_alone": 4.24, "with_it": 2.96}, "to_the_nearest_spectators_Å": ["H33–H(l) 2.06", "H19–H(l) 2.09", "H33–H(l) 2.17"], "structure_Å": "Cu1 0.00 0.00 1.35; C2 -3.08 -1.21 3.74; H3 -2.23 -0.93 4.37; H4 -4.00 -1.14 4.35; H5 -2.95 -2.26 3.43; C6 -3.19 -0.32 2.51; H7 -4.12 -0.60 1.97; O8 -2.10 -0.56 1.63; C9 -3.26 1.17 2.88; H10 -3.44 1.30 3.96; H11 -2.27 1.62 2.65; N12 -4.28 1.99 2.16; C13 -4.13 3.38 2.64; H14 -4.26 3.43 3.74; H15 -4.88 4.02 2.16; H16 -3.14 3.77 2.37; C17 -5.63 1.52 2.56; H18 -5.78 0.48 2.24; H19 -6.39 2.14 2.07; H20 -5.75 1.59 3.66; C21 1.32 4.71 2.59; H22 1.90 4.82 3.52; H23 0.27 4.98 2.78; H24 1.73 5.43 1.86; C25 1.42 3.28 2.06; H26 2.49 3.01 1.96; O27 0.82 3.22 0.75; C28 0.73 2.37 3.07; H29 -0.35 2.57 3.04; H30 1.10 2.68 4.07; N31 0.94 0.90 2.96; C32 2.38 0.58 2.92; H33 2.51 -0.50 3.04; H34 2.92 1.10 3.74; H35 2.82 0.87 1.95; C36 0.36 0.28 4.17; H37 0.91 0.60 5.07; H38 -0.69 0.58 4.27; H39 0.41 -0.81 4.09; Al(s) 0.38 1.72 -0.38; Al(s) -2.00 -0.46 -0.17; Al(s) 0.74 -1.31 -0.52; Al(s) -4.13 1.87 -0.14; Al(s) 1.28 4.49 -0.60; H(l) 1.63 -2.25 2.40; H(l) -7.07 4.07 2.50; H(l) 4.28 -1.69 2.62"}, "doubts": ["Some of these results are doubtful; see the notes after them."], "notes_on_the_results": {"doubts": ["Cu(dmap)2*, with the layer, moves an atom of the slab by about 0.95 Å, so it doesn't simply lie on the face as that was cut.", "In rev-vdW-DF2 1 of 5 starts of Cu(dmap)2* didn't stay as they were. The lowest of those became Cu(dmap)* + dmap*, 0.02 eV above the given state, which may be short-lived.", "Cu(dmap)2* on the clean face is 0.27 eV higher in rev-vdW-DF2 in the lowest pose found with no bond past the usual limit."]}, "run_times": ["a search for a fragment's layers with the learned potential PET-MAD (250 atoms): 13,438 s on 16 vCPUs (AMD EPYC).", "anneals by molecular dynamics, and relaxations with a learned potential, and not DFT (145 atoms): 63 s on one shared H100.", "relaxations with a learned potential, and not DFT, 2 runs (145 to 184 atoms): 2 s each on one shared H100.", "rev-vdW-DF2 relaxation of a slab in our DFT code, 10 runs (145 to 184 atoms): 210 to 607 s each on 16 vCPUs (AMD EPYC, Intel Xeon).", "rev-vdW-DF2 single point on a slab in our DFT code, with a search for lower electronic states, 6 runs (145 to 184 atoms): 72 to 909 s each on 16 vCPUs (AMD EPYC, Intel Xeon).", "a search for a fragment's poses with the learned potential PET-MAD (149 atoms): 1,717 s on 16 vCPUs (AMD EPYC).", "a search for a fragment's poses among spectators with the learned potential PET-MAD (184 atoms): 5,250 s on 16 vCPUs (Intel Xeon).", "a search for spectators' places around a held fragment with the learned potential PET-MAD (184 atoms): 659 s on 16 vCPUs (AMD EPYC).", "r²SCAN+rVV10 single point on a slab in our DFT code, with a search for lower electronic states, 3 runs (145 to 184 atoms): 206 to 366 s each on 16 vCPUs (AMD EPYC).", "optB88-vdW single point on a slab in our DFT code, with a search for lower electronic states, 3 runs (145 to 184 atoms): 91 to 136 s each on 16 vCPUs (AMD EPYC, Intel Xeon).", "RPBE single point on a slab in our DFT code, with a search for lower electronic states, 3 runs (145 to 184 atoms): 66 to 93 s each on 16 vCPUs (AMD EPYC).", "rev-vdW-DF2 force constants of an adsorbate by finite differences in our DFT code, 7 runs (184 atoms): 659 to 3,404 s each on 16 vCPUs (AMD EPYC, Intel Xeon).", "rev-vdW-DF2 relaxation with a molecule's height held in our DFT code, with the learned potential PET-MAD choosing the steps, 2 runs (184 atoms): 685 to 1,780 s each on 16 vCPUs (Intel Xeon).", "rev-vdW-DF2 single point on a slab in our DFT code, with a search for lower electronic states (184 atoms): 390 s on 32 vCPUs (AMD EPYC).", "r²SCAN+rVV10 single point on a slab in our DFT code, with a search for lower electronic states (184 atoms): 1,072 s on 32 vCPUs (Intel Xeon).", "optB88-vdW single point on a slab in our DFT code, with a search for lower electronic states (184 atoms): 409 s on 32 vCPUs (Intel Xeon).", "RPBE single point on a slab in our DFT code, with a search for lower electronic states (184 atoms): 233 s on 32 vCPUs (Intel Xeon)."]}